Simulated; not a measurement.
{"formula": "Mn3RhS6", "space_group": "R-3", "property": "relaxed structure and formation energy", "method": {"name": "r²SCAN", "program": "dft", "known_error": "On magnetic metals in our tests, it missed measured formation enthalpies by 0.08 eV per atom and volumes by 2% on average. Its competing phases and elements may have used one too. Put on one zero, their energies agreed within 0.13 meV per atom in nine of ten, but about one magnetic run in fifty ended in another state."}, "notes": ["A learned potential took the relaxation's first steps, and DFT finished it. No distortion of lower symmetry was looked for, except any that an order of spins or orbitals brings, so the crystal may be unstable against one.", "The hull is built from a list of measured and predicted phases of these elements, in the same method. Most of those were relaxed by a learned potential and then loosely by DFT, which in a few left the potential's cell as it was.", "In our tests the cohesive energies of 22 transition metals missed by 0.4 eV per atom on average, and a compound carries its elements' errors in proportion.", "The states at the Fermi level are averaged over about 0.1 eV.", "A label such as Mn1 counts that element's sites, in the structure's order.", "Our list of phases has no other structure of this formula, so none was compared.", "Without a U, r²SCAN can turn an insulating sulfide or selenide with moments into a metal, as r²SCAN did GaV₄S₈ in our tests, though most such metals had no gap in HSE06 either.", "r²SCAN can give a metal moments that are too large, or that the real one lacks, and can choose the wrong order."], "caution": "Some of these results are doubtful; see the notes after them.", "structure": {"cell": {"a": 6.02, "c": 16.695}, "sites": [["Mn", "3a", 0, 0, 0], ["Mn", "6c", 0, 0, 0.3256], ["Rh", "3b", 0, 0, 0.5], ["S", "18f", -0.0129, 0.3363, 0.7473]], "relaxed_in": "r²SCAN", "before_relaxation": {"source": "a calculated one from the Alexandria database", "space_group": "R-3", "cell": {"a": 5.802, "c": 16.836}, "sites": [["Mn", "3a", 0, 0, 0], ["Mn", "6c", 0, 0, 0.3287], ["Rh", "3b", 0, 0, 0.5], ["S", "18f", 0.0001, 0.3383, 0.7458]]}}, "values": {"formation_energy_eV_per_atom": -0.773, "energy_above_hull_meV_per_atom": 85, "cohesive_energy_eV_per_atom": 4.06, "band_gap_eV": 0.0, "states_at_fermi_level_per_eV_per_atom": 0.41, "unenhanced_sommerfeld_coefficient_mJ_per_K2_per_mol_of_atoms": 0.97, "density_g_per_cm3": 4.37, "volume_Å3_per_atom": 17.46, "magnetic_order": "antiferromagnetic", "kind_of_order_is_decided_in_this_method": false, "net_moment_μB_per_formula_unit": 0.0, "dimensions_of_bonding": 3, "is_polar": false, "nearest_neighbours_Å": {"Mn–S": 2.4, "Rh–S": 2.4}, "neighbours": {"Mn1": "6 S at 2.44 Å [MnS₆ octahedron]", "Mn2": "6 S (3 at 2.40 and 3 at 2.42 Å) and 1 Rh at 2.91 Å [MnS₆ octahedron, angles 87 to 96°]", "Rh": "6 S at 2.40 Å and 2 Mn at 2.91 Å [RhS₆ octahedron]", "S": "3 Mn (1 at 2.40, 1 at 2.42 and 1 at 2.44 Å) and 1 Rh at 2.40 Å"}, "shortest_distances_of_other_pairs_Å": {"Mn–Mn": 3.48}, "lowest_mixture_of_other_formulas": [{"formula": "MnS", "space_group": "F-43m", "share_of_atoms": 0.533, "formation_energy_eV_per_atom": -1.12, "structure_is_from": "the Materials Project"}, {"formula": "Rh3S8", "space_group": "P2_1/c", "share_of_atoms": 0.367, "formation_energy_eV_per_atom": -0.496, "structure_is_by_analogy": true}, {"formula": "MnS2", "space_group": "P-3m1", "share_of_atoms": 0.1, "formation_energy_eV_per_atom": -0.782, "structure_is_by_analogy": true}], "energy_above_that_mixture_meV_per_atom": 85}, "notes_on_the_results": {"notes": ["Through its 6 S, Mn1 shares edges with 6 Mn, and corners with 6 Rh. Through its 6 S, Mn2 shares a face with 1 Rh, edges with 6 Mn, and corners with 3 Rh. Through its 6 S, Rh shares faces with 2 Mn, and corners with 12 Mn.", "The formation energy is relative to antiferromagnetic δ-Mn (lower in r²SCAN than its usual form), fcc Rh and orthorhombic S₈.", "The MnS in the mixture lies 45 meV per atom below its usual form, which is in space group Fm-3m (COD 9008675).", "The relaxed crystal is itself among the listed phases, one from Alexandria.", "The magnetic order is undecided, since the lowest states are too close to rank with confidence.", "In its magnetic order, a distortion strains the crystal by up to 1.5%, which is averaged out in the structure that is given. Before that averaging, Mn2 has 6 S at 2.36 to 2.46 Å; Mn1 has 6 S (2 at 2.41 and 4 at 2.46 Å)."]}, "run_times": {"relaxation_and_ground_state": ["The learned potential PET-OMat, first guess at the structure, which DFT may not use (10 atoms): 9 s on 4 vCPUs (AMD EPYC).", "r²SCAN single point (10 atoms, 4×4×4 k-mesh, spin-polarised): 10 s on 4 vCPUs (AMD EPYC).", "r²SCAN single point, 22 runs (spin-polarised): from 6 s (10 atoms, 320 k-points, light settings) to 38 s (20 atoms, 256 k-points) on 16 vCPUs (AMD EPYC), summing to 7.0 min.", "r²SCAN relaxation, 2 runs (spin-polarised): 17 s (10 atoms, 245 k-points, 8 steps) and 42 s (20 atoms, 108 k-points, 6 steps) on 16 vCPUs (AMD EPYC).", "r²SCAN single point (10 atoms, 320 k-points, spin-polarised, light settings): 16 s on 16 vCPUs (AMD EPYC).", "r²SCAN single point with band energies (20 atoms, 256 k-points, bands at 358 k-points, spin-polarised): 84 s on 16 vCPUs (AMD EPYC).", "Together these used 2.6 vCPU-hours."]}}